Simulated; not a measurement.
{"formula": "VFeAl12", "space_group": "Amm2", "property": "magnetic ground state among collinear orders", "method": {"name": "r²SCAN", "program": "dft", "known_error": "On metals of V to Ni other than oxides and halides in our tests, it told rightly whether a magnet has a net moment or is an antiferromagnet in 82 of 96, made strong magnets' net moments 14% too large on average, and gave moments to 13 of 22 that have no magnetic order. Its competing phases and elements may have used any of our builds. Put on one zero, their energies agreed within 0.13 meV per atom in nine of ten, but about one magnetic run in fifty ended in another state."}, "notes": ["The moments are spins alone, and a site's is that within a sphere whose radius is about 0.4 of its atom's shortest bond.", "r²SCAN puts the magnetic metals Cr, Fe and Co too low in energy beside many of their compounds, so one that has been made can seem unstable, most of all where that element is among its competing phases.", "Plain r²SCAN's moments in the antiferromagnetic metals that we tested were about right where the measured ones are large, but 1 to 2 μB too high where those are about 2 μB or less. Plain r²SCAN also gives moments, small or large, to many metals that have no magnetic order."], "caution": "Some of these results are doubtful; see the notes after them.", "structure": {"cell": {"a": 8.859, "b": 7.549, "c": 6.461}, "sites": [["V", "2a", 0, 0, 0], ["Fe", "2b", 0.5, 0, 0.0814], ["Al", "4c", 0.1517, 0, 0.6736], ["Al", "4c", 0.3512, 0, 0.3917], ["Al", "4d", 0, 0.1877, 0.3246], ["Al", "4e", 0.5, 0.1821, 0.7496], ["Al", "8f", 0.2566, 0.1731, 0.033]], "relaxed_in": "r²SCAN", "starting_structure": "a guess, made by putting other elements into another crystal's structure, and relaxing or resizing it with learned potentials"}, "values": {"magnetic_order": "antiferromagnetic", "kind_of_order_is_decided_in_this_method": true, "net_moment_μB_per_formula_unit": 0.0, "site_moments_μB": {"V": [0.34, -0.34], "Fe": [0.18, -0.18]}, "list_of_orders": [{"order": "the ground state's order (spins opposed in all of the Fe–V pairs at 4.45 Å and all of the V–V pairs at 4.97 Å)", "energy_meV_per_magnetic_atom": -1.8}, {"order": "spins opposed in all of the V–V pairs at 4.97 Å (no moment on Fe)", "energy_meV_per_magnetic_atom": -0.6}, {"order": "Fe opposed to V (spins opposed in all of the Fe–V pairs at 4.45 Å and none of the V–V pairs at 4.97 Å) (0.5 μB on Fe)", "energy_meV_per_magnetic_atom": 0}]}, "ground_state": {"method": "r²SCAN", "program": "dft", "energy_above_hull_meV_per_atom": 67}, "notes_on_the_results": {"notes": ["By their coarse meshes of k-points, the list's energies can be several meV off.", "Spins are opposed in all of the Fe–V pairs at 4.46 Å and in all of the Fe–Fe pairs at 4.97 Å. The spins form alternating (110) layers, 2.9 Å apart. DFT often gives a metal weak moments that the real one lacks, so this one's may not be real.", "This is the lowest state found from 16 collinear starts. The list's distances and energies, per V or Fe atom, are from rougher runs with fewer k-points, on the structure relaxed from parallel spins. With the two compared states relaxed and with the full k-points, this state lies 1.6 meV per V or Fe atom below the state that parallel spins led to. Some spins of a parallel start turned over by themselves, so there is no relaxed parallel state to compare with. The list leaves out the state without moments, which lies at +0.4."]}}